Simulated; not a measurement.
{"material": "amorphous SiO₂/largely crystalline HfO₂ with an oxide layer of 50% Li and 50% Lu", "family": "dipole layers between amorphous silica and largely crystalline hafnia", "design": {"dopant": "Li", "codopant": "Lu", "share": 50}, "added_cations_1e14_per_cm2": {"Li": 3.63, "Lu": 3.63}, "method": "Learned potentials made this structure. NEP89 quenched the two films, and PET-MAD relaxed them, and then, with every mass set to 25 u, melted the middle of the stack at 5000 K, held it at 3200 K for 4.5 ps, cooled it to 1400 K in 9 ps and then to 100 K, and relaxed it. r²SCAN at 500 eV (PAW, Γ point, dipole correction) then relaxed it for up to 12 steps, towards 0.12 eV/Å. Atoms tagged 0 stayed where the potentials put them, and those tagged 2 moved as one body. The undoped stacks' and crystalline oxides' values were calculated beforehand in the DFT code, with the same PAW files. A threshold shift is the vacuum step of a blank, which is the same stack with a layer of HfO₂, less this stack's.", "check_against_measurements": "This method missed its check: for six elements, differences between mean shifts were 0.32 V off, where 0.25 was allowed and predicting no change gives 0.44. That supports a large change's direction, and not its size. The other quantities are unchecked. No measured shift was compared for Li. No measured shift was compared for Lu.", "limits": "There is no silicon channel, gate metal or fixed charge, and the layer was put at the interface by hand. The potentials have no explicit long-range electrostatics. PET-MAD's energies favour large dipoles more than r²SCAN's do, so it probably exaggerates differences between layers. The slab's free faces can set its gap. The melt's height is fixed by an assumed volume for each oxide, which the added thickness mostly repeats.", "note": "This is one small glass. Its step scatters from glass to glass by 0.6 to 1.2 V, depending on the layer, so only the mean of many is a prediction. A state's shares are as the DFT code divides it among the atoms, and another division would give other shares.", "zero_of_the_shifts": "The blank only adds HfO₂ to HfO₂, which should shift nothing, yet its vacuum step lies 0.26 ± 0.05 V from that of the stack with no layer, for an unknown cause. So the zero of these shifts is unsure by about that much, and those from the blank were mostly more negative than the measured ones.", "threshold_shift_of_all_cells_V": {"mean": -0.632, "standard_error": 0.084, "cells": 128, "mean_from_the_stack_with_no_layer": -0.367}, "r2SCAN": {"vacuum_step_hafnia_less_silica_eV": -1.326, "slab_gap_eV": 4.171, "highest_filled_state_shares": {"O": 0.94, "Si": 0.02, "Hf": 0.03, "Li": 0.01, "Lu": 0.01}, "lowest_empty_state_shares": {"O": 0.4, "Si": 0.0, "Hf": 0.6, "Li": 0.0, "Lu": 0.0}, "threshold_shift_V": 0.31, "largest_force_left_eV_per_angstrom": 0.068, "dopants": {"Li": {"effective_coordination_number": 3.36, "oxygen_bond_angstrom": 1.974, "share_of_its_oxygens_on_Si": 0.75, "share_of_its_oxygens_on_Hf": 0.5}, "Lu": {"effective_coordination_number": 4.85, "oxygen_bond_angstrom": 2.19, "share_of_its_oxygens_on_Si": 0.88, "share_of_its_oxygens_on_Hf": 0.24}}, "Si_O_Si_bridges": 39, "oxygens_on_one_Si": 18, "O_O_bonds": 0}, "structure_from_the_learned_potentials": {"cell_angstrom": [10.5, 10.5, 28.0], "elements": "O Si O O O Si Si Si Si O O Si O O O O Si O O O O O O Si O Si O O O O O Si O O O O Si O O Si O O Si O Si Si O O O Si Si Si Si O Si Si O Si O O O Si Si O O O O O O O O O O Hf O O O Hf Hf Hf O O O Hf O O O O Hf Hf Hf Hf O Hf Hf O O O O O Hf Hf O O O Hf Hf Hf O O O O O O O Hf O O O O O O O Hf O O Hf Hf Hf O O Hf O O O O Hf O O O O O O Hf Li Lu Lu O O Li O Li O O O Lu Lu Li O O", "tags": "1001110111111100000110001101011101111010101110000101000111010000011100012222111221212111111121221122212122212222111211122112121221112211221122121111111111111111", "positions_angstrom": [[5.595, 3.416, 13.04], [4.524, 10.298, 5.719], [1.972, 4.996, 6.265], [3.629, 0.138, 9.783], [1.658, 5.447, 11.235], [4.199, 2.679, 12.932], [3.104, 3.962, 6.835], [8.659, 10.034, 13.28], [3.958, 0.906, 15.289], [0.613, 8.352, 10.466], [8.572, 7.639, 15.602], [0.639, 8.461, 12.107], [4.257, 1.314, 11.959], [7.913, 4.77, 11.072], [4.598, 0.019, 7.357], [3.506, 0.895, 5.056], [0.924, 6.164, 6.73], [7.426, 4.479, 6.112], [9.435, 8.549, 8.429], [9.521, 6.355, 10.064], [7.525, 8.944, 10.561], [1.912, 10.171, 6.66], [0.801, 6.593, 8.299], [9.848, 1.529, 6.063], [2.13, 8.795, 12.638], [7.273, 7.598, 14.56], [3.828, 8.836, 5.495], [6.198, 0.772, 10.235], [4.62, 3.964, 6.168], [0.142, 9.246, 17.346], [4.437, 5.041, 10.57], [10.387, 7.512, 9.289], [3.237, 8.404, 8.013], [3.052, 3.586, 12.25], [5.74, 7.322, 11.53], [3.804, 6.054, 12.893], [4.67, 1.234, 10.401], [7.57, 10.186, 7.312], [9.995, 3.103, 13.004], [2.565, 8.672, 6.539], [7.966, 0.524, 12.148], [9.697, 3.078, 6.47], [10.393, 3.419, 14.56], [3.493, 2.044, 14.231], [6.352, 7.868, 10.183], [2.15, 1.126, 5.939], [9.974, 0.565, 7.376], [9.91, 5.659, 6.346], [6.497, 2.114, 6.699], [4.624, 4.168, 9.205], [7.138, 0.727, 6.129], [7.58, 0.05, 10.649], [8.919, 4.444, 6.818], [8.658, 4.427, 8.436], [4.135, 9.626, 8.642], [8.172, 5.478, 9.641], [5.349, 8.732, 9.245], [3.13, 5.129, 11.74], [6.092, 4.233, 8.314], [0.005, 7.131, 12.807], [2.488, 2.455, 6.835], [8.942, 10.105, 8.194], [6.124, 3.7, 6.771], [1.508, 7.546, 6.056], [8.492, 1.073, 5.284], [7.046, 6.624, 9.312], [8.737, 0.418, 9.583], [7.632, 8.8, 13.511], [3.309, 4.565, 8.3], [6.03, 0.002, 5.183], [0.724, 1.404, 5.206], [4.487, 2.616, 9.619], [3.65, 2.672, 21.126], [5.4, 3.788, 21.408], [0.153, 5.199, 20.926], [5.393, 5.159, 22.876], [6.98, 6.95, 17.804], [7.19, 0.211, 18.825], [7.283, 5.296, 18.851], [7.152, 1.206, 22.517], [7.15, 10.449, 20.935], [8.854, 9.301, 19.275], [1.898, 10.409, 22.889], [5.58, 2.725, 17.319], [7.147, 7.923, 21.118], [5.42, 9.289, 19.208], [4.33, 6.591, 17.717], [8.774, 0.419, 14.593], [1.84, 8.034, 17.508], [3.564, 0.101, 18.742], [0.21, 5.404, 18.79], [1.761, 2.666, 17.257], [3.638, 5.199, 20.926], [8.951, 2.789, 17.496], [8.903, 3.787, 21.41], [8.896, 5.162, 22.877], [1.908, 9.288, 19.262], [5.436, 4.242, 19.24], [8.905, 10.41, 22.887], [5.4, 10.41, 22.89], [5.397, 9.04, 21.417], [3.58, 5.118, 18.78], [3.647, 10.448, 20.933], [2.064, 7.597, 15.497], [0.152, 2.672, 21.128], [3.643, 6.45, 22.511], [1.9, 3.79, 21.414], [0.13, 0.187, 18.826], [0.151, 10.45, 20.929], [0.146, 7.924, 21.121], [5.404, 2.352, 22.937], [1.892, 7.603, 22.941], [8.907, 4.025, 19.232], [1.958, 6.505, 18.823], [1.922, 1.323, 18.894], [3.651, 1.203, 22.517], [7.336, 1.568, 17.287], [7.142, 4.063, 17.268], [8.999, 6.529, 19.095], [1.902, 2.352, 22.944], [5.398, 7.6, 22.939], [0.064, 6.778, 17.164], [5.252, 1.353, 18.748], [7.145, 6.453, 22.506], [1.136, 2.632, 15.253], [7.142, 5.198, 20.922], [5.456, 8.186, 17.325], [8.898, 9.04, 21.413], [0.152, 1.201, 22.517], [8.931, 1.322, 19.13], [3.673, 3.678, 17.282], [8.843, 7.992, 17.665], [7.154, 2.673, 21.123], [8.893, 7.602, 22.938], [7.226, 9.443, 17.231], [1.871, 3.99, 19.234], [1.896, 9.04, 21.414], [3.645, 7.923, 21.127], [3.613, 9.146, 17.299], [5.437, 1.407, 15.753], [1.896, 5.16, 22.888], [8.901, 2.353, 22.944], [0.187, 4.049, 17.332], [0.146, 6.454, 22.511], [7.227, 0.405, 15.769], [3.566, 7.931, 14.018], [0.069, 6.931, 14.974], [5.784, 7.903, 15.26], [7.287, 6.17, 13.858], [8.355, 2.19, 13.605], [10.123, 9.63, 12.672], [2.942, 0.054, 12.822], [9.063, 3.038, 15.437], [3.085, 1.079, 16.681], [3.846, 10.016, 14.498], [6.159, 5.383, 12.322], [10.258, 5.08, 12.074], [10.375, 0.932, 15.422], [0.199, 5.014, 14.361], [0.026, 1.448, 17.224]]}, "structure_after_r2SCAN": {"cell_angstrom": [10.5, 10.5, 28.0], "elements": "O Si O O O Si Si Si Si O O Si O O O O Si O O O O O O Si O Si O O O O O Si O O O O Si O O Si O O Si O Si Si O O O Si Si Si Si O Si Si O Si O O O Si Si O O O O O O O O O O Hf O O O Hf Hf Hf O O O Hf O O O O Hf Hf Hf Hf O Hf Hf O O O O O Hf Hf O O O Hf Hf Hf O O O O O O O Hf O O O O O O O Hf O O Hf Hf Hf O O Hf O O O O Hf O O O O O O Hf Li Lu Lu O O Li O Li O O O Lu Lu Li O O", "tags": "1001110111111100000110001101011101111010101110000101000111010000011100012222111221212111111121221122212122212222111211122112121221112211221122121111111111111111", "positions_angstrom": [[5.702, 3.384, 12.932], [4.524, 10.298, 5.719], [1.972, 4.996, 6.265], [3.637, 0.14, 9.78], [1.709, 5.36, 11.224], [4.31, 2.631, 12.9], [3.104, 3.962, 6.835], [8.834, 9.968, 13.212], [4.234, 0.774, 15.183], [0.706, 8.314, 10.409], [8.835, 7.46, 15.498], [0.768, 8.408, 12.045], [4.334, 1.266, 11.942], [7.965, 4.708, 11.044], [4.598, 0.019, 7.357], [3.506, 0.895, 5.056], [0.924, 6.164, 6.73], [7.426, 4.479, 6.112], [9.435, 8.549, 8.429], [9.515, 6.368, 10.055], [7.526, 8.932, 10.559], [1.912, 10.171, 6.66], [0.801, 6.593, 8.299], [9.848, 1.529, 6.063], [2.274, 8.69, 12.561], [7.544, 7.455, 14.452], [3.828, 8.836, 5.495], [6.241, 0.771, 10.223], [4.62, 3.964, 6.168], [0.437, 9.021, 17.222], [4.47, 5.008, 10.559], [10.391, 7.513, 9.276], [3.237, 8.404, 8.013], [3.113, 3.485, 12.236], [5.708, 7.366, 11.603], [3.892, 5.906, 12.889], [4.709, 1.221, 10.376], [7.57, 10.186, 7.312], [10.141, 3.017, 12.901], [2.565, 8.672, 6.539], [8.049, 0.472, 12.149], [9.697, 3.078, 6.47], [10.611, 3.298, 14.442], [3.754, 2.026, 14.273], [6.326, 7.873, 10.231], [2.15, 1.126, 5.939], [9.974, 0.565, 7.376], [9.91, 5.659, 6.346], [6.497, 2.114, 6.699], [4.63, 4.148, 9.187], [7.138, 0.727, 6.129], [7.612, 0.036, 10.653], [8.919, 4.444, 6.818], [8.658, 4.427, 8.436], [4.135, 9.626, 8.642], [8.179, 5.471, 9.642], [5.334, 8.72, 9.266], [3.175, 5.028, 11.732], [6.092, 4.233, 8.314], [0.115, 7.094, 12.75], [2.488, 2.455, 6.835], [8.942, 10.105, 8.194], [6.124, 3.7, 6.771], [1.508, 7.546, 6.056], [8.492, 1.073, 5.284], [7.007, 6.594, 9.393], [8.764, 0.408, 9.587], [7.858, 8.699, 13.446], [3.309, 4.565, 8.3], [6.03, 0.002, 5.183], [0.724, 1.404, 5.206], [4.498, 2.594, 9.589], [3.947, 2.434, 21.006], [5.697, 3.551, 21.288], [0.45, 4.961, 20.806], [5.69, 4.922, 22.756], [7.27, 6.742, 17.728], [7.473, -0.01, 18.714], [7.576, 5.071, 18.735], [7.45, 0.968, 22.397], [7.448, 10.211, 20.815], [9.15, 9.068, 19.163], [2.196, 10.171, 22.769], [5.871, 2.524, 17.234], [7.445, 7.685, 20.998], [5.72, 9.055, 19.101], [4.636, 6.359, 17.623], [8.991, 0.32, 14.538], [2.14, 7.818, 17.402], [3.846, -0.111, 18.626], [0.507, 5.181, 18.675], [2.038, 2.453, 17.12], [3.936, 4.962, 20.806], [9.239, 2.572, 17.385], [9.201, 3.549, 21.29], [9.194, 4.924, 22.758], [2.201, 9.054, 19.145], [5.732, 3.986, 19.122], [9.203, 10.172, 22.767], [5.698, 10.172, 22.77], [5.695, 8.802, 21.298], [3.873, 4.88, 18.66], [3.944, 10.21, 20.814], [2.368, 7.456, 15.387], [0.45, 2.434, 21.008], [3.941, 6.213, 22.391], [2.198, 3.552, 21.294], [0.421, -0.036, 18.695], [0.449, 10.212, 20.81], [0.444, 7.686, 21.001], [5.701, 2.114, 22.817], [2.19, 7.365, 22.821], [9.194, 3.794, 19.121], [2.263, 6.264, 18.692], [2.2, 1.098, 18.774], [3.949, 0.965, 22.397], [7.611, 1.367, 17.209], [7.426, 3.86, 17.154], [9.294, 6.292, 18.983], [2.2, 2.114, 22.824], [5.695, 7.362, 22.819], [0.358, 6.563, 17.061], [5.531, 1.118, 18.642], [7.442, 6.215, 22.386], [1.355, 2.488, 15.112], [7.44, 4.96, 20.802], [5.746, 7.965, 17.226], [9.196, 8.802, 21.294], [0.45, 0.963, 22.398], [9.232, 1.09, 19.016], [3.954, 3.456, 17.165], [9.13, 7.765, 17.569], [7.452, 2.435, 21.003], [9.191, 7.364, 22.818], [7.511, 9.234, 17.124], [2.162, 3.755, 19.118], [2.193, 8.802, 21.294], [3.943, 7.685, 21.007], [3.916, 8.932, 17.192], [5.726, 1.203, 15.658], [2.194, 4.922, 22.768], [9.199, 2.115, 22.824], [0.474, 3.828, 17.231], [0.443, 6.216, 22.391], [7.472, 0.2, 15.699], [3.823, 7.845, 13.86], [0.367, 6.82, 14.886], [6.056, 7.723, 15.163], [7.556, 6.054, 13.69], [8.524, 2.107, 13.58], [10.284, 9.62, 12.551], [3.074, -0.054, 12.711], [9.303, 2.902, 15.345], [3.36, 0.859, 16.577], [4.081, 9.941, 14.314], [6.222, 5.345, 12.266], [10.276, 5.024, 12.028], [10.624, 0.813, 15.277], [0.4, 4.9, 14.265], [0.311, 1.228, 17.089]]}, "run_times": ["melt and quench of 2 cells with the learned potential PET-MAD, 64 runs (160 atoms): 1,886 to 5,383 s each on 4 vCPUs (AMD EPYC, Intel Xeon).", "r²SCAN relaxation, 128 runs (160 atoms): 102 to 1,441 s each on 16 vCPUs (AMD EPYC, Intel Xeon).", "HSE06 single point, 4 runs (160 atoms): 375 to 519 s each on 16 vCPUs (AMD EPYC)."]}